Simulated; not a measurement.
{"material": "amorphous Ta₄₃Al₂₃Zr₁₈Hf₁₆ oxide", "nominal_atomic_percent": {"Al": 7.42, "Hf": 5.16, "O": 67.74, "Ta": 13.87, "Zr": 5.81}, "how_its_cells_were_made": "The learned potential PET-MAD-S 1.6 cooled 6 melts of about 100 atoms (starting temperature 4000 to 4400 K) at 87 to 98 K/ps, with its pressure corrected to DFT's, to 45% of their starting temperature, and then to 300 K in a few ps. VASP, in r²SCAN+rVV10 without spin, then relaxed each glass's atoms and volume at 0 K. Springs kept the hot anions from pairing. So fast a quench leaves more disorder than a real glass has, and the composition may really crystallise or unmix.", "cells": 6, "density": {"method": "The volume that VASP's r²SCAN+rVV10 gave after the learned potential's quench.", "known_error": "It was 4% from the measured density (root mean square) in 45 oxide glasses and dense films.", "g_per_cm3": 6.81}, "thermal_conductivity": {"method": "Calculated by the harmonic theory of Allen and Feldman, in r²SCAN+rVV10 without spin, by our plane-wave PAW DFT code. That relaxed each cell's atoms again at its volume, to 0.003 eV/Å, and found its force constants by perturbation theory, at 500 eV and Γ. They were interpolated to 4×4×4 wavevectors, with the long-ranged forces of the Born charges. A mode's diffusivity sums its couplings to the others by the heat flux, and we gave that sum's delta function a Gaussian's standard deviation of 1.2 to 1.3 meV, which is four spacings of the lower half of the modes. The modes have Bose–Einstein statistics, and the structure is frozen at every temperature. Anharmonicity, the long free paths of sound waves, any electrons' heat and a film's interfaces are left out.", "known_error": "It usually reads low, and it failed its check on films. For about 55 bulk oxide glasses at room temperature, it gave a median 0.8 of the measured value, and 0.65 to 1.1 for eight in ten. About a quarter of those were measured as diffusivities, which we multiplied by our own heat capacities. For 19 oxide and nitride films the median was 0.8 too, but that range was 0.5 to 1.6, and it predicted the changes between one laboratory's films no better than assuming none. In–Zn and In–Ga–Zn oxides read 0.45 to 0.75, and no oxide of Hf or Zr could be checked. Other temperatures are nearly unchecked, and the cold values can be much lower still, as Si₃N₄'s was at 100 K.", "numerical_tests": "In tests on three to fourteen oxide cells each, other k-points, a higher cutoff or HSE06 moved the value at 300 K by under 2%. Twice the atoms moved Al₂O₃'s by 2%, and SiO₂'s by −1 ± 8%. VASP's force constants, with our own sum, agreed within 3% in two cells.", "cautions": ["Some of these results are doubtful; see the notes after them."], "at_300_k_w_per_m_k": 0.749, "its_standard_error_over_the_cells": 0.02, "by_cell_at_300_k_w_per_m_k": {"1": 0.695, "2": 0.728, "3": 0.771, "4": 0.791, "5": 0.796, "6": 0.714}, "thermal_diffusivity_at_300_k_mm2_per_s": 0.319, "by_temperature_w_per_m_k": {"100 K": 0.356, "150 K": 0.498, "200 K": 0.607, "250 K": 0.689, "300 K": 0.749, "400 K": 0.828, "500 K": 0.874, "600 K": 0.903}, "notes_on_the_results": {"cautions": ["In cell 4, some interpolated modes away from Γ are imaginary, and are left out."]}}, "minimum_thermal_conductivity": {"method": "Cahill and Pohl's formula, for comparison, with the speeds of sound from Voigt's averages of VASP's r²SCAN+rVV10 elastic constants. For those a learned potential proposed how the ions follow a strain.", "known_error": "For about 75 oxides and nitrides, the value at 300 K was a median 1.0 times the measured one, and 0.7 to 1.6 for eight in ten. Such cells' Young's moduli average about a fifth under the measured ones, so the speeds are probably a tenth low.", "longitudinal_and_transverse_speeds_km_per_s": [4.71, 2.57], "at_300_k_w_per_m_k": 0.91, "at_high_temperature_w_per_m_k": 1.0}, "thermodynamics": {"method": "Our harmonic sums over the same r²SCAN+rVV10 modes of our DFT code, at constant volume.", "known_error": "They weren't checked against measurements. They leave out anharmonicity, expansion, the glass transition and the configurational entropy.", "heat_capacity_j_per_g_k": {"100 K": 0.137, "150 K": 0.208, "200 K": 0.266, "250 K": 0.311, "300 K": 0.344, "400 K": 0.389, "500 K": 0.416, "600 K": 0.432}, "vibrational_entropy_at_300_k_j_per_k_and_mole_of_atoms": 18.6, "zero_point_energy_mev_per_atom": 74.7}, "vibrations": {"method": "Our sums over the same harmonic r²SCAN+rVV10 modes and Allen–Feldman diffusivities of our DFT code, with the cells pooled. A participation ratio is 1 where all atoms share a mode's energy equally.", "known_error": "They weren't checked against measurements. In four cells of various glasses, VASP's wavenumbers agreed within about 5 cm⁻¹ (root mean square). So small a cell describes the lowest band poorly, and overstates a localised mode's participation ratio.", "columns": ["per cent of the modes", "their mean diffusivity in mm²/s", "per cent of the conductivity at 300 K", "their mean participation ratio at Γ", "per cent of the infrared intensity at Γ, by the Born charges of every cell"], "by_wavenumber_per_cm": {"0 to 100": [8.7, 0.533, 19.9, 0.21, 0.7], "100 to 200": [16.0, 0.342, 22.7, 0.3, 3.8], "200 to 300": [16.0, 0.307, 18.9, 0.39, 12.4], "300 to 400": [13.8, 0.287, 13.7, 0.38, 16.3], "400 to 500": [12.5, 0.244, 9.1, 0.31, 17.0], "500 to 600": [10.3, 0.239, 6.2, 0.26, 17.4], "600 to 700": [8.7, 0.25, 4.4, 0.25, 15.3], "700 to 800": [6.3, 0.303, 3.1, 0.24, 10.1], "800 to 900": [4.8, 0.256, 1.6, 0.18, 4.5], "900 to 1000": [2.7, 0.115, 0.3, 0.08, 2.5], "1000 to 1100": [0.1, 0.036, 0.0, 0.06, 0.1]}}, "dielectric_response": {"method": "Perturbation theory in r²SCAN+rVV10 by our DFT code, on a shifted 2×2×2 mesh, with the ions' part from the harmonic modes at Γ. One soft mode can dominate that part in a cell, so these are medians over every cell.", "known_error": "These weren't themselves checked against measurements. In 356 oxide cells both constants were a median 2% above those of a method in VASP, whose static constant erred by about 25% against measured oxides. That one was 1.6 to 1.8 times too high for five of nine films with much La or Zr, and only 0.4 to 0.6 of the four highest measured constants, those of Nb₂O₅, SrTa₂O₆, LaLuO₃ and a bismuth borate.", "electronic_dielectric_constant": 4.09, "static_dielectric_constant": 17.0, "mean_born_charges_e": {"Al": 3.12, "Hf": 4.97, "O": -2.34, "Ta": 5.7, "Zr": 5.14}}, "run_times": ["r²SCAN+rVV10 relaxation, perturbation theory with a field and Allen–Feldman sums in our DFT code, 6 runs (96 to 103 atoms): 516 to 727 s each on 16 vCPUs (AMD EPYC)."]}